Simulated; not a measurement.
{"material": "amorphous SiO₂/largely crystalline HfO₂ with an oxide layer of 75% Sn and 25% Nd", "family": "dipole layers between amorphous silica and largely crystalline hafnia", "design": {"dopant": "Sn", "codopant": "Nd", "share": 25}, "added_cations_1e14_per_cm2": {"Nd": 1.81, "Sn": 5.44}, "method": "Learned potentials made this structure. NEP89 quenched the two films, and PET-MAD relaxed them, and then, with every mass set to 25 u, melted the middle of the stack at 5000 K, held it at 3200 K for 4.5 ps, cooled it to 1400 K in 9 ps and then to 100 K, and relaxed it. r²SCAN in our DFT code at 500 eV (PAW, Γ point, dipole correction) then relaxed it for up to 12 steps, towards 0.12 eV/Å. Atoms tagged 0 stayed where the potentials put them, and those tagged 2 moved as one body. The undoped stacks' and crystalline oxides' values were calculated beforehand in our DFT code, with the same PAW files. A threshold shift is the vacuum step of a blank, which is the same stack with a layer of HfO₂, less this stack's. The learned potential is poor for open 4f shells, so it melted La in place of Nd, and only the DFT relaxation tells the two apart. There Nd is trivalent, with its 4f electrons held in the core, so their levels are left out of the gap.", "check_against_measurements": "This method missed its check: for six elements, differences between mean shifts were 0.32 V off, where 0.25 was allowed and predicting no change gives 0.44. That supports a large change's direction, and not its size. The other quantities are unchecked. No measured shift was compared for Nd. No measured shift was compared for Sn.", "limits": "There is no silicon channel, gate metal or fixed charge, and the layer was put at the interface by hand. The potentials have no explicit long-range electrostatics. PET-MAD's energies favour large dipoles more than r²SCAN's do, so it probably exaggerates differences between layers. The slab's free faces can set its gap. The melt's height is fixed by an assumed volume for each oxide, which the added thickness mostly repeats.", "note": "This is one small glass. Its step scatters from glass to glass by 0.6 to 1.2 V, depending on the layer, so only the mean of many is a prediction. A state's shares are as our DFT code divides it among the atoms, and another division would give other shares.", "caution": "Some of these results are doubtful; see the notes after them.", "zero_of_the_shifts": "The blank only adds HfO₂ to HfO₂, which should shift nothing, yet its vacuum step lies 0.26 ± 0.05 V from that of the stack with no layer, for an unknown cause. So the zero of these shifts is unsure by about that much, and those from the blank were mostly more negative than the measured ones. This layer's mean shift is negative from the blank and positive from the stack with no layer, so the calculation doesn't show which way it moves a threshold.", "threshold_shift_of_all_cells_V": {"mean": -0.174, "standard_error": 0.07, "cells": 122, "mean_from_the_stack_with_no_layer": 0.072}, "r2SCAN": {"vacuum_step_hafnia_less_silica_eV": -1.22, "slab_gap_eV": 3.162, "highest_filled_state_shares": {"O": 0.95, "Si": 0.0, "Hf": 0.04, "Sn": 0.0, "Nd": 0.0}, "lowest_empty_state_shares": {"O": 0.62, "Si": 0.02, "Hf": 0.04, "Sn": 0.3, "Nd": 0.02}, "threshold_shift_V": -0.406, "largest_force_left_eV_per_angstrom": 0.091, "dopants": {"Nd": {"effective_coordination_number": 4.32, "oxygen_bond_angstrom": 2.391, "share_of_its_oxygens_on_Si": 0.33, "share_of_its_oxygens_on_Hf": 0.44}, "Sn": {"effective_coordination_number": 4.77, "oxygen_bond_angstrom": 2.013, "share_of_its_oxygens_on_Si": 0.23, "share_of_its_oxygens_on_Hf": 0.59}}, "Si_O_Si_bridges": 45, "oxygens_on_one_Si": 6, "O_O_bonds": 0}, "structure_from_the_learned_potentials": {"cell_angstrom": [10.5, 10.5, 29.0], "elements": "O Si O O O O O O O O O O O Si Si Si O O Si Si O O O O Si Si O Si Si O Si O Si O O O O Si O Si Si O O O Si O O O O O Si O O O O O O O Si O Si O Si O O Si Si Si Si O O O O Hf O O O Hf O O O Hf O O Hf O O Hf Hf O O Hf O O O O Hf O O O O Hf Hf O Hf O Hf Hf O Hf O O O Hf O O Hf O O Hf O O O Hf Hf O Hf O O O O Hf Hf O O Hf O O O O O Hf O O O Sn O O Nd Sn O O O O O O Sn O O O Sn Sn Nd O O O Sn", "tags": "10011000111011110011001000001110011011000111110101101001111000011100110012112122211122112221111112212122222121121222112122112111221221122111222111111111111111111111111", "positions_angstrom": [[7.521, 9.295, 11.83], [8.002, 7.991, 5.897], [7.133, 3.147, 7.268], [7.854, 6.6, 9.357], [1.119, 6.417, 10.569], [8.863, 3.274, 5.36], [6.727, 7.056, 5.51], [1.797, 2.548, 8.346], [9.52, 7.571, 11.785], [4.703, 4.715, 12.654], [3.048, 4.667, 10.542], [3.029, 1.208, 6.432], [9.986, 10.257, 11.817], [6.179, 10.188, 11.706], [8.83, 3.78, 12.572], [4.275, 5.963, 13.623], [7.755, 9.486, 5.235], [6.931, 1.698, 5.011], [4.572, 4.514, 11.016], [3.616, 8.772, 12.33], [6.109, 5.636, 7.643], [7.339, 0.576, 7.371], [7.403, 3.714, 11.766], [2.779, 5.827, 8.248], [5.842, 5.8, 6.056], [6.678, 1.872, 8.138], [9.803, 2.257, 7.815], [6.895, 0.259, 5.812], [4.612, 9.127, 9.452], [0.93, 6.606, 13.213], [0.096, 6.367, 11.867], [10.271, 7.116, 8.028], [10.006, 3.238, 6.497], [3.022, 5.45, 14.468], [5.338, 1.636, 18.055], [5.298, 10.439, 5.814], [5.598, 5.485, 10.246], [6.587, 2.498, 11.072], [10.113, 4.796, 6.943], [2.876, 5.554, 6.648], [8.895, 7.682, 8.686], [7.204, 2.057, 9.646], [8.477, 3.944, 14.156], [5.66, 10.16, 10.159], [9.054, 9.038, 11.316], [9.424, 2.301, 12.386], [8.03, 8.326, 7.481], [0.582, 4.284, 9.441], [1.516, 6.285, 6.064], [4.959, 9.676, 12.658], [0.078, 1.279, 11.885], [4.183, 9.732, 7.98], [6.523, 1.234, 12.093], [0.881, 2.665, 5.848], [4.234, 6.1, 5.925], [9.158, 8.913, 9.697], [5.561, 6.067, 14.681], [3.488, 8.864, 10.661], [1.868, 5.312, 9.614], [3.01, 3.944, 6.455], [10.464, 6.344, 6.604], [6.355, 4.455, 5.24], [4.367, 0.51, 7.018], [9.772, 4.955, 11.985], [0.292, 1.731, 10.321], [6.25, 6.386, 9.075], [2.219, 2.569, 6.767], [7.271, 3.165, 5.655], [0.379, 2.693, 9.053], [5.406, 7.764, 9.104], [9.401, 7.14, 5.598], [5.075, 1.674, 7.92], [4.19, 1.356, 15.368], [9.233, 10.089, 23.561], [9.445, 8.674, 14.366], [3.953, 9.952, 20.076], [5.733, 8.626, 22.168], [9.338, 5.989, 19.871], [2.233, 0.848, 21.981], [2.234, 3.374, 22.17], [7.484, 0.883, 23.937], [7.687, 8.464, 18.552], [7.547, 4.814, 20.155], [1.141, 6.988, 16.124], [7.482, 7.507, 22.458], [3.982, 6.133, 23.929], [2.029, 7.484, 18.563], [3.918, 3.322, 18.559], [2.234, 10.091, 23.563], [3.984, 8.941, 23.989], [9.231, 0.843, 21.978], [5.687, 0.568, 19.86], [7.612, 10.012, 19.916], [9.264, 4.567, 18.303], [0.517, 4.682, 20.113], [7.537, 7.313, 20.303], [7.61, 3.409, 18.69], [3.984, 0.883, 23.933], [2.234, 8.624, 22.17], [3.839, 3.87, 16.516], [5.734, 6.1, 21.976], [2.129, 5.98, 19.918], [3.983, 2.258, 22.462], [9.233, 3.369, 22.173], [5.733, 4.842, 23.558], [7.48, 3.693, 23.988], [3.982, 7.509, 22.46], [0.456, 3.322, 18.589], [7.482, 8.941, 23.985], [3.827, 8.502, 18.524], [4.031, 1.995, 20.273], [0.485, 3.69, 23.988], [7.378, 2.018, 20.213], [5.734, 10.092, 23.561], [9.235, 8.62, 22.17], [0.481, 6.131, 23.938], [9.286, 0.655, 19.784], [4.091, 7.264, 20.2], [9.237, 6.093, 21.977], [2.241, 0.63, 19.783], [2.228, 6.097, 21.979], [3.984, 3.692, 23.988], [0.468, 7.164, 20.469], [0.606, 8.745, 17.822], [0.483, 7.504, 22.463], [5.77, 4.237, 18.471], [5.747, 5.805, 19.852], [0.948, 9.574, 15.942], [0.484, 8.94, 23.989], [7.483, 6.134, 23.929], [9.712, 1.107, 15.203], [2.233, 4.841, 23.561], [7.482, 2.256, 22.463], [9.132, 9.828, 17.643], [3.878, 4.756, 20.001], [0.484, 2.255, 22.462], [5.733, 3.375, 22.167], [7.419, 3.286, 16.576], [9.464, 7.432, 18.39], [0.466, 1.965, 20.296], [5.736, 0.849, 21.981], [9.233, 4.84, 23.562], [0.481, 0.881, 23.933], [9.264, 2.033, 18.308], [2.195, 2.1, 18.369], [5.33, 0.196, 16.527], [5.754, 9.605, 18.308], [6.991, 0.601, 15.541], [1.759, 1.153, 15.113], [9.17, 2.926, 15.746], [4.005, 6.64, 17.211], [5.068, 2.994, 10.809], [0.433, 9.982, 19.55], [2.052, 4.726, 18.162], [6.267, 6.954, 18.185], [0.511, 3.273, 16.375], [8.639, 9.934, 15.64], [4.426, 8.925, 16.25], [4.071, 7.243, 12.694], [1.294, 1.397, 12.922], [5.666, 7.305, 16.248], [0.875, 8.135, 14.448], [5.538, 3.275, 15.144], [2.372, 9.141, 13.323], [7.34, 8.394, 16.359], [2.458, 9.91, 18.07], [2.538, 5.547, 16.387]]}, "structure_after_r2SCAN": {"cell_angstrom": [10.5, 10.5, 29.0], "elements": "O Si O O O O O O O O O O O Si Si Si O O Si Si O O O O Si Si O Si Si O Si O Si O O O O Si O Si Si O O O Si O O O O O Si O O O O O O O Si O Si O Si O O Si Si Si Si O O O O Hf O O O Hf O O O Hf O O Hf O O Hf Hf O O Hf O O O O Hf O O O O Hf Hf O Hf O Hf Hf O Hf O O O Hf O O Hf O O Hf O O O Hf Hf O Hf O O O O Hf Hf O O Hf O O O O O Hf O O O Sn O O Nd Sn O O O O O O Sn O O O Sn Sn Nd O O O Sn", "tags": "10011000111011110011001000001110011011000111110101101001111000011100110012112122211122112221111112212122222121121222112122112111221221122111222111111111111111111111111", "positions_angstrom": [[7.62, 9.263, 11.844], [8.002, 7.991, 5.897], [7.133, 3.147, 7.268], [7.872, 6.59, 9.364], [1.222, 6.405, 10.554], [8.863, 3.274, 5.36], [6.727, 7.056, 5.51], [1.797, 2.548, 8.346], [9.608, 7.546, 11.674], [4.765, 4.654, 12.597], [3.075, 4.576, 10.496], [3.029, 1.208, 6.432], [10.077, 10.254, 11.755], [6.289, 10.15, 11.647], [8.912, 3.77, 12.452], [4.596, 6.094, 13.363], [7.755, 9.486, 5.235], [6.931, 1.698, 5.011], [4.597, 4.427, 10.956], [3.784, 8.713, 12.136], [6.109, 5.636, 7.643], [7.339, 0.576, 7.371], [7.411, 3.655, 11.792], [2.779, 5.827, 8.248], [5.842, 5.8, 6.056], [6.678, 1.872, 8.138], [9.803, 2.257, 7.815], [6.895, 0.259, 5.812], [4.702, 9.124, 9.39], [0.84, 6.411, 13.201], [0.127, 6.306, 11.78], [10.271, 7.116, 8.028], [10.006, 3.238, 6.497], [3.254, 6.109, 14.212], [5.605, 1.682, 17.645], [5.298, 10.439, 5.814], [5.64, 5.382, 10.193], [6.623, 2.452, 11.046], [10.113, 4.796, 6.943], [2.876, 5.554, 6.648], [8.895, 7.682, 8.686], [7.256, 2.066, 9.622], [8.65, 4.041, 14.026], [5.81, 10.108, 10.087], [9.142, 9.031, 11.286], [9.521, 2.293, 12.346], [8.03, 8.326, 7.481], [0.597, 4.294, 9.409], [1.516, 6.285, 6.064], [5.041, 9.684, 12.57], [0.18, 1.263, 11.843], [4.183, 9.732, 7.98], [6.624, 1.191, 12.051], [0.881, 2.665, 5.848], [4.234, 6.1, 5.925], [9.164, 8.937, 9.663], [5.914, 6.113, 14.358], [3.538, 8.937, 10.528], [1.907, 5.28, 9.593], [3.01, 3.944, 6.455], [10.464, 6.344, 6.604], [6.355, 4.455, 5.24], [4.367, 0.51, 7.018], [9.768, 4.919, 11.736], [0.329, 1.728, 10.284], [6.277, 6.356, 9.074], [2.219, 2.569, 6.767], [7.271, 3.165, 5.655], [0.379, 2.702, 9.037], [5.431, 7.724, 9.084], [9.401, 7.14, 5.598], [5.075, 1.674, 7.92], [4.452, 1.468, 15.01], [9.594, 10.201, 23.135], [9.696, 8.734, 14.086], [4.292, 10.062, 19.696], [6.094, 8.738, 21.742], [9.677, 6.091, 19.454], [2.594, 0.96, 21.555], [2.595, 3.486, 21.744], [7.844, 0.994, 23.511], [8.008, 8.564, 18.171], [7.904, 4.926, 19.771], [1.38, 7.051, 15.96], [7.843, 7.619, 22.032], [4.342, 6.245, 23.503], [2.403, 7.603, 18.215], [4.261, 3.423, 18.136], [2.594, 10.203, 23.137], [4.345, 9.053, 23.563], [9.592, 0.955, 21.552], [6.026, 0.654, 19.456], [7.932, 10.119, 19.543], [9.615, 4.663, 17.874], [0.856, 4.792, 19.712], [7.884, 7.423, 19.898], [7.953, 3.519, 18.335], [4.344, 0.995, 23.507], [2.594, 8.736, 21.744], [4.201, 4.053, 16.062], [6.095, 6.212, 21.55], [2.481, 6.072, 19.526], [4.344, 2.37, 22.036], [9.594, 3.481, 21.747], [6.094, 4.954, 23.132], [7.841, 3.805, 23.562], [4.342, 7.621, 22.034], [0.815, 3.421, 18.205], [7.843, 9.053, 23.559], [4.164, 8.632, 18.145], [4.37, 2.113, 19.849], [0.845, 3.802, 23.562], [7.738, 2.11, 19.796], [6.095, 10.204, 23.135], [9.596, 8.732, 21.744], [0.841, 6.243, 23.512], [9.616, 0.736, 19.35], [4.484, 7.372, 19.796], [9.597, 6.204, 21.551], [2.591, 0.745, 19.368], [2.588, 6.209, 21.553], [4.344, 3.804, 23.562], [0.806, 7.282, 20.031], [0.916, 8.794, 17.508], [0.843, 7.616, 22.037], [6.107, 4.293, 18.121], [6.082, 5.895, 19.445], [1.193, 9.616, 15.648], [0.844, 9.052, 23.563], [7.843, 6.246, 23.503], [9.99, 1.192, 14.972], [2.594, 4.953, 23.135], [7.843, 2.368, 22.037], [9.423, 9.964, 17.333], [4.212, 4.853, 19.596], [0.844, 2.367, 22.036], [6.094, 3.487, 21.741], [7.667, 3.277, 16.281], [9.783, 7.533, 17.982], [0.819, 2.074, 19.863], [6.096, 0.961, 21.555], [9.594, 4.952, 23.136], [0.842, 0.992, 23.507], [9.617, 2.144, 17.877], [2.538, 2.19, 17.918], [5.59, 0.271, 16.116], [6.086, 9.665, 17.923], [7.248, 0.662, 15.132], [1.994, 1.21, 14.98], [9.469, 2.995, 15.538], [4.396, 6.732, 16.948], [5.09, 2.9, 10.796], [0.791, 10.093, 19.181], [2.414, 4.798, 17.792], [6.747, 6.936, 17.757], [0.863, 3.316, 15.994], [8.916, 10.033, 15.315], [4.76, 8.971, 15.864], [4.48, 7.228, 12.243], [1.447, 1.364, 12.808], [6.024, 7.364, 15.913], [1.068, 8.069, 14.24], [5.914, 3.288, 14.755], [2.523, 8.917, 13.103], [7.656, 8.505, 16.001], [2.816, 10.043, 17.655], [2.898, 5.712, 16.089]]}, "notes_on_the_results": {"known_limit": "Where our DFT code holds a lanthanide's 4f shell in the core, it uses pslibrary's PAW files with an added f projector. That projector was set by agreement with VASP, so a repeat in VASP isn't wholly independent. "}, "run_times": ["melt and quench of 2 cells with the learned potential PET-MAD, 64 runs (167 atoms): 2,183 to 5,127 s each on 4 vCPUs (AMD EPYC, Intel Xeon).", "r²SCAN relaxation in our DFT code, 128 runs (167 atoms): 126 to 1,354 s each on 16 vCPUs (AMD EPYC, Intel Xeon).", "HSE06 single point in our DFT code, 3 runs (167 atoms): 932 to 1,155 s each on 16 vCPUs (Intel Xeon)."]}